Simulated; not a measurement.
{"formula": "Ce4Si2O7Se3", "space_group": "I4_1/amd", "property": "effective masses", "method": {"name": "r²SCAN without spin–orbit coupling or phonons, as the bare bands' conductivity masses, averaged over each edge's carriers at 300 K", "program": "The DFT code and BoltzTraP2 26.3.1"}, "notes": ["A carrier's mass is the harmonic mean over directions.", "The distance to the next band is the least at one k-point, among the states within 0.1 eV of the edge.", "The masses are averaged over magnetic domains.", "The moments are held in their order, which a real crystal may have lost at 300 K. Another order, even of nearly the same energy, can halve or double a heavy mass.", "Values are capped at 50 mₑ. A heavier mass is only rough, and the interpolation's noise can make it far too light.", "Coordinates of k are in the reciprocal axes of the conventional cell.", "The remaining notes are on the crystal's structure and ground state.", "r²SCAN leaves the 4f electron of trivalent Ce at the Fermi level, which can make an insulator a metal. A partly filled 4f shell has several states in r²SCAN, and a calculation can end in one that is up to 0.1 eV per atom above the lowest.", "Beside the open 4f shell of trivalent Ce, Eu or Yb, the gap in r²SCAN usually opens at the 4f levels, and was 4 to 8 times too narrow in our tests on five oxides.", "r²SCAN can choose the wrong magnetic order, or give one to a crystal that really has none."], "caution": "Some of these results are doubtful; see the notes after them.", "values": {"electron_mass_mₑ": "over 50", "electron_masses_by_direction_mₑ": {"in the ab plane": "over 50", "along c": "over 50"}, "electron_density_of_states_mass_mₑ": 24, "effective_density_of_conduction_states_at_300_K_per_cm3": 2.9e+21, "conduction_bottom_at": "Γ", "distance_to_the_next_conduction_band_of_its_spin_eV": 0.0, "hole_mass_mₑ": "over 50", "hole_masses_by_direction_mₑ": {"in the ab plane": "over 50", "along c": "over 50"}, "hole_density_of_states_mass_mₑ": 28, "effective_density_of_valence_states_at_300_K_per_cm3": 3.8e+21, "valence_top_at": "zone-boundary point k = (0.5, 0.5, 0)", "distance_to_the_next_valence_band_of_its_spin_eV": 0.0}, "structure": {"origin_choice": 2, "cell": {"a": 12.219, "c": 14.593}, "sites": [["Ce", "16g", 0.172, 0.422, 0.875], ["Ce", "16h", 0, 0.0105, 0.333], ["Si", "16h", 0, 0.1267, 0.0935], ["O", "8e", 0, 0.25, 0.1385], ["O", "16h", 0, 0.0264, 0.1694], ["O", "32i", 0.1163, 0.1101, 0.0408], ["Se", "4a", 0, 0.75, 0.125], ["Se", "4b", 0, 0.25, 0.375], ["Se", "16f", 0.3531, 0, 0]], "relaxed_in": "r²SCAN", "starting_structure": "a calculated one from the Materials Project"}, "ground_state": {"method": "r²SCAN", "program": "dft", "energy_above_hull_meV_per_atom": 0, "magnetic_order": "antiferromagnetic", "kind_of_order_is_decided_in_this_method": false}, "notes_on_the_results": {"notes": ["Electrons, whose edge lies at Γ: 610 mₑ in the ab plane and 280 along c, with a harmonic mean of 440. Their density-of-states mass, with all bands and valleys, is 23.7 mₑ. At the edge's own wavevector, the next band of its spin lies 0.02 eV higher. Among the states within 0.1 eV of the edge, that vertical distance falls to zero.", "The valence band comes within 0.02 eV of its top at Γ too.", "Holes, whose edge lies at the zone-boundary point k = (0.5, 0.5, 0): 1800 mₑ in the ab plane and 2000 along c, with a harmonic mean of 1900. Their band comes within 0.02 eV of that edge at Γ, where the gap counts as direct. Their density-of-states mass, with all bands and valleys, is 28.5 mₑ. At the edge's own wavevector, the next band of its spin lies 0.01 eV lower. Among the states within 0.1 eV of the edge, that vertical distance falls to zero.", "The gap of these bands, 0.68 eV, is well under HSE06's, 3.17, so their edges may be other states than the real ones, or have other shapes.", "The conduction band may be cerium's 4f, which r²SCAN misplaces.", "The remaining notes are on the crystal's structure and ground state.", "The magnetic order is undecided, since the lowest states are too close to rank with confidence."], "on_the_method": {"known_error": "We have no test on magnets or on bands as narrow as its electrons' and holes', whose masses depend strongly on the functional, and whose real carriers often hop as small polarons."}}, "run_times": {"this_property": ["r²SCAN single point with band energies, 7 runs (64 atoms, 45 k-points, spin-polarised): from 2.6 min (bands at 1 k-point) to 14 min (bands at 160 k-points) on 16 vCPUs, summing to 50 min.", "BoltzTraP2, band interpolation and Boltzmann transport (64 atoms, 64 bands, 38 irreducible k-points): 7 s on 4 vCPUs (Intel Xeon).", "Together these used 13 vCPU-hours."]}}